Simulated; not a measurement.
{"material": "amorphous SiO₂/largely crystalline HfO₂ with an oxide layer of 75% P and 25% Nd", "family": "dipole layers between amorphous silica and largely crystalline hafnia", "design": {"dopant": "P", "codopant": "Nd", "share": 25}, "added_cations_1e14_per_cm2": {"Nd": 1.81, "P": 5.44}, "method": "Learned potentials made this structure. NEP89 quenched the two films, and PET-MAD relaxed them, and then, with every mass set to 25 u, melted the middle of the stack at 5000 K, held it at 3200 K for 4.5 ps, cooled it to 1400 K in 9 ps and then to 100 K, and relaxed it. r²SCAN in our DFT code at 500 eV (PAW, Γ point, dipole correction) then relaxed it for up to 12 steps, towards 0.12 eV/Å. Atoms tagged 0 stayed where the potentials put them, and those tagged 2 moved as one body. The undoped stacks' and crystalline oxides' values were calculated beforehand in our DFT code, with the same PAW files. A threshold shift is the vacuum step of a blank, which is the same stack with a layer of HfO₂, less this stack's. The learned potential is poor for open 4f shells, so it melted La in place of Nd, and only the DFT relaxation tells the two apart. There Nd is trivalent, with its 4f electrons held in the core, so their levels are left out of the gap. In trials with P alone, no chain of bonds joined the silica to the hafnia in 3 of 16 cells. The shift of such a cell is that of two separate faces with the oxide between them, and not of a bonded gate stack.", "check_against_measurements": "This method missed its check: for six elements, differences between mean shifts were 0.32 V off, where 0.25 was allowed and predicting no change gives 0.44. That supports a large change's direction, and not its size. The other quantities are unchecked. No measured shift was compared for Nd. No measured shift was compared for P.", "limits": "There is no silicon channel, gate metal or fixed charge, and the layer was put at the interface by hand. The potentials have no explicit long-range electrostatics. PET-MAD's energies favour large dipoles more than r²SCAN's do, so it probably exaggerates differences between layers. The slab's free faces can set its gap. The melt's height is fixed by an assumed volume for each oxide, which the added thickness mostly repeats.", "note": "This is one small glass. Its step scatters from glass to glass by 0.6 to 1.2 V, depending on the layer, so only the mean of many is a prediction. A state's shares are as our DFT code divides it among the atoms, and another division would give other shares.", "caution": "Some of these results are doubtful; see the notes after them.", "zero_of_the_shifts": "The blank only adds HfO₂ to HfO₂, which should shift nothing, yet its vacuum step lies 0.26 ± 0.05 V from that of the stack with no layer, for an unknown cause. So the zero of these shifts is unsure by about that much, and those from the blank were mostly more negative than the measured ones.", "threshold_shift_of_all_cells_V": {"mean": -0.706, "standard_error": 0.099, "cells": 126, "mean_from_the_stack_with_no_layer": -0.432}, "r2SCAN": {"vacuum_step_hafnia_less_silica_eV": -1.338, "slab_gap_eV": 4.115, "highest_filled_state_shares": {"Si": 0.0, "O": 0.94, "Hf": 0.06, "P": 0.0, "Nd": 0.0}, "lowest_empty_state_shares": {"Si": 0.0, "O": 0.39, "Hf": 0.61, "P": 0.0, "Nd": 0.0}, "threshold_shift_V": -0.804, "largest_force_left_eV_per_angstrom": 0.166, "dopants": {"Nd": {"effective_coordination_number": 5.21, "oxygen_bond_angstrom": 2.387, "share_of_its_oxygens_on_Si": 0.58, "share_of_its_oxygens_on_Hf": 0.42}, "P": {"effective_coordination_number": 3.86, "oxygen_bond_angstrom": 1.533, "share_of_its_oxygens_on_Si": 0.25, "share_of_its_oxygens_on_Hf": 0.58}}, "Si_O_Si_bridges": 41, "oxygens_on_one_Si": 14, "O_O_bonds": 0}, "structure_from_the_learned_potentials": {"cell_angstrom": [10.5, 10.5, 30.0], "elements": "Si Si O O O Si O Si Si O O Si O O Si O O O O O O Si O O Si Si Si Si O O O Si O O O O Si O Si O O O O O Si O O O Si O O Si O Si O O Si O O O Si O Si O O O O O Si O Si O Hf O Hf O O O O O O O O O Hf Hf Hf Hf O O O O O O O Hf Hf Hf O O O O O Hf Hf O O O O Hf O Hf O O O Hf O Hf Hf O Hf O O Hf O O O O Hf Hf Hf O Hf O O O O O Hf O Hf O O O O O O P O P O Nd O P O O O O O O O P P O O Nd O P O O", "tags": "11010011101110000100101101000010011000100000001101111100010111110011101111111111112121212122211211222122222122221212212212121221212111212111122211111111111111111111111111", "positions_angstrom": [[8.956, 5.937, 13.31], [5.828, 7.576, 9.479], [6.332, 1.3, 5.116], [4.525, 4.631, 11.846], [5.314, 8.679, 8.324], [4.929, 1.329, 5.97], [0.884, 3.887, 14.612], [7.987, 2.804, 10.14], [8.645, 10.383, 9.956], [9.841, 3.925, 6.843], [6.667, 3.211, 11.023], [10.049, 1.74, 18.011], [1.741, 1.463, 10.784], [1.359, 10.039, 5.363], [8.41, 9.022, 7.31], [3.289, 8.158, 5.543], [5.456, 6.79, 6.339], [9.501, 2.668, 10.846], [3.045, 9.826, 7.556], [9.927, 9.384, 6.881], [4.577, 6.641, 9.878], [8.284, 3.799, 7.305], [10.159, 0.423, 9.724], [2.641, 3.948, 17.632], [10.483, 0.13, 6.008], [7.692, 8.097, 14.994], [7.74, 1.018, 5.89], [6.879, 6.454, 7.034], [4.402, 2.863, 6.05], [0.426, 1.409, 6.878], [0.093, 5.985, 13.437], [3.821, 6.833, 6.322], [3.861, 0.31, 5.28], [5.669, 2.764, 13.422], [8.634, 2.187, 18.605], [8.003, 7.577, 6.705], [0.567, 2.962, 7.269], [3.082, 6.84, 7.8], [0.292, 1.889, 10.102], [7.867, 2.301, 6.877], [8.279, 9.181, 8.902], [9.19, 0.723, 5.137], [6.716, 6.516, 8.653], [3.444, 5.372, 5.696], [4.472, 10.071, 8.329], [1.948, 3.514, 6.695], [3.578, 2.91, 15.076], [4.201, 1.994, 11.464], [2.856, 9.693, 5.926], [8.888, 8.982, 15.753], [7.703, 1.214, 9.736], [3.51, 5.823, 8.971], [6.443, 8.099, 10.888], [5.147, 3.2, 14.917], [8.104, 3.951, 8.897], [0.556, 2.949, 8.888], [3.469, 4.04, 6.645], [7.56, 0.291, 16.651], [7.447, 10.14, 6.672], [3.164, 8.702, 14.07], [5.276, 3.142, 11.905], [4.021, 0.139, 9.748], [3.182, 5.567, 11.661], [8.516, 6.922, 12.075], [3.98, 4.497, 8.15], [5.157, 0.792, 7.504], [2.507, 5.433, 10.179], [8.452, 9.639, 11.399], [3.229, 0.774, 11.004], [7.414, 4.981, 6.609], [7.676, 8.323, 11.95], [7.199, 8.645, 13.514], [7.734, 2.08, 20.494], [8.314, 8.97, 18.213], [0.517, 0.368, 20.819], [4.601, 4.494, 19.478], [9.095, 8.014, 21.249], [6.732, 0.601, 19.591], [5.784, 8.902, 21.247], [9.884, 5.446, 21.185], [5.802, 2.515, 21.258], [1.207, 8.423, 12.291], [2.362, 9.677, 24.875], [4.233, 7.167, 19.416], [2.36, 2.992, 23.35], [3.028, 5.714, 18.464], [5.86, 8.241, 23.355], [8.098, 6.175, 20.935], [4.11, 6.838, 22.869], [2.86, 0.273, 20.856], [9.362, 9.673, 24.88], [7.61, 9.36, 23.063], [2.36, 1.616, 24.822], [9.477, 2.898, 21.247], [9.402, 5.644, 16.829], [4.112, 0.327, 24.447], [3.953, 8.953, 20.276], [6.007, 1.063, 17.652], [2.361, 6.867, 24.825], [0.611, 9.36, 23.06], [0.614, 6.839, 22.868], [7.077, 7.236, 19.628], [0.61, 4.11, 23.057], [5.861, 2.993, 23.35], [7.612, 0.326, 24.448], [2.358, 4.425, 24.876], [7.609, 6.84, 22.869], [4.462, 0.149, 16.66], [4.11, 1.589, 22.866], [7.611, 5.576, 24.448], [0.613, 1.588, 22.864], [9.361, 2.992, 23.349], [9.948, 0.15, 17.391], [5.862, 4.421, 24.879], [5.64, 9.273, 18.641], [4.11, 5.576, 24.45], [7.612, 1.588, 22.865], [7.475, 9.287, 20.141], [0.612, 5.576, 24.447], [9.361, 6.863, 24.822], [0.581, 3.954, 20.507], [4.111, 4.111, 23.062], [4.143, 6.652, 17.007], [9.361, 8.242, 23.354], [2.42, 8.085, 21.268], [4.114, 9.363, 23.058], [9.361, 1.612, 24.818], [0.598, 1.739, 19.31], [2.362, 8.243, 23.352], [3.926, 1.949, 20.72], [0.612, 0.327, 24.446], [1.781, 5.653, 20.152], [5.779, 7.423, 18.002], [0.547, 9.191, 19.981], [5.86, 9.67, 24.884], [2.95, 9.584, 18.44], [9.362, 4.423, 24.877], [4.042, 1.352, 18.685], [1.921, 2.941, 16.187], [6.446, 7.857, 15.996], [0.597, 7.292, 20.696], [5.862, 1.611, 24.817], [7.612, 4.111, 23.06], [5.858, 6.862, 24.825], [8.947, 0.277, 20.772], [2.153, 1.031, 16.978], [2.245, 5.962, 14.781], [1.319, 5.164, 13.913], [8.358, 6.67, 14.663], [2.608, 8.609, 12.665], [3.22, 9.917, 11.96], [7.947, 4.183, 15.757], [3.438, 7.115, 12.238], [6.049, 4.333, 19.025], [5.634, 4.757, 15.041], [9.792, 6.763, 19.061], [10.443, 2.576, 16.701], [7.121, 4.506, 20.172], [2.327, 3.026, 21.182], [2.061, 4.794, 12.587], [6.26, 2.872, 18.648], [10.339, 5.798, 17.992], [3.308, 0.324, 17.663], [10.46, 4.392, 18.671], [6.078, 2.426, 16.034], [4.419, 6.834, 14.757], [8.436, 4.459, 13.531], [8.687, 9.844, 17.045], [6.436, 5.273, 17.883], [1.234, 6.319, 17.606]]}, "structure_after_r2SCAN": {"cell_angstrom": [10.5, 10.5, 30.0], "elements": "Si Si O O O Si O Si Si O O Si O O Si O O O O O O Si O O Si Si Si Si O O O Si O O O O Si O Si O O O O O Si O O O Si O O Si O Si O O Si O O O Si O Si O O O O O Si O Si O Hf O Hf O O O O O O O O O Hf Hf Hf Hf O O O O O O O Hf Hf Hf O O O O O Hf Hf O O O O Hf O Hf O O O Hf O Hf Hf O Hf O O Hf O O O O Hf Hf Hf O Hf O O O O O Hf O Hf O O O O O O P O P O Nd O P O O O O O O O P P O O Nd O P O O", "tags": "11010011101110000100101101000010011000100000001101111100010111110011101111111111112121212122211211222122222122221212212212121221212111212111122211111111111111111111111111", "positions_angstrom": [[8.803, 6.258, 13.376], [5.813, 7.579, 9.464], [6.332, 1.3, 5.116], [4.369, 4.69, 11.772], [5.314, 8.679, 8.324], [4.929, 1.329, 5.97], [0.604, 4.026, 14.342], [7.937, 2.832, 10.143], [8.6, 10.444, 9.905], [9.841, 3.925, 6.843], [6.612, 3.258, 11.033], [9.654, 2.346, 17.852], [1.702, 1.489, 10.776], [1.359, 10.039, 5.363], [8.41, 9.022, 7.31], [3.289, 8.158, 5.543], [5.456, 6.79, 6.339], [9.452, 2.674, 10.846], [3.045, 9.826, 7.556], [9.927, 9.384, 6.881], [4.582, 6.619, 9.872], [8.284, 3.799, 7.305], [10.117, 0.464, 9.676], [2.279, 4.524, 17.637], [10.483, 0.13, 6.008], [7.416, 8.48, 14.938], [7.74, 1.018, 5.89], [6.879, 6.454, 7.034], [4.402, 2.863, 6.05], [0.426, 1.409, 6.878], [-0.049, 6.332, 13.514], [3.821, 6.833, 6.322], [3.861, 0.31, 5.28], [5.469, 2.977, 13.439], [8.178, 2.701, 18.4], [8.003, 7.577, 6.705], [0.567, 2.962, 7.269], [3.082, 6.84, 7.8], [0.251, 1.912, 10.102], [7.867, 2.301, 6.877], [8.279, 9.181, 8.902], [9.19, 0.723, 5.137], [6.716, 6.516, 8.653], [3.444, 5.372, 5.696], [4.472, 10.071, 8.329], [1.948, 3.514, 6.695], [3.372, 3.341, 15.111], [4.175, 2.047, 11.417], [2.856, 9.693, 5.926], [8.56, 9.423, 15.711], [7.65, 1.265, 9.673], [3.502, 5.826, 8.958], [6.35, 8.221, 10.845], [4.932, 3.602, 14.858], [8.104, 3.951, 8.897], [0.556, 2.949, 8.888], [3.469, 4.04, 6.645], [7.175, 0.763, 16.49], [7.447, 10.14, 6.672], [2.65, 8.738, 13.975], [5.184, 3.242, 11.878], [4.0, 0.149, 9.74], [3.093, 5.704, 11.598], [8.392, 7.162, 12.087], [3.98, 4.497, 8.15], [5.157, 0.792, 7.504], [2.43, 5.531, 10.118], [8.359, 9.807, 11.378], [3.202, 0.827, 10.974], [7.414, 4.981, 6.609], [7.533, 8.534, 11.927], [6.964, 8.958, 13.426], [7.31, 2.763, 20.387], [8.082, 9.673, 18.196], [0.109, 1.075, 20.724], [4.26, 5.192, 19.382], [8.656, 8.708, 21.133], [6.262, 1.24, 19.629], [5.375, 9.527, 21.12], [9.456, 6.182, 21.083], [5.385, 3.255, 21.174], [1.161, 8.479, 11.803], [1.934, 10.432, 24.767], [3.826, 7.878, 19.288], [1.932, 3.748, 23.242], [2.634, 6.324, 18.386], [5.431, 8.996, 23.247], [7.651, 6.834, 20.885], [3.682, 7.593, 22.761], [2.454, 0.989, 20.759], [8.933, 10.428, 24.772], [7.182, 10.115, 22.955], [1.931, 2.372, 24.714], [9.042, 3.621, 21.135], [8.986, 6.256, 16.779], [3.684, 1.082, 24.339], [3.522, 9.62, 20.207], [5.711, 1.592, 17.61], [1.932, 7.622, 24.717], [0.182, 10.115, 22.952], [0.185, 7.594, 22.76], [6.701, 7.864, 19.513], [0.182, 4.865, 22.949], [5.432, 3.748, 23.242], [7.183, 1.081, 24.34], [1.93, 5.18, 24.768], [7.18, 7.595, 22.761], [4.12, 0.797, 16.567], [3.681, 2.344, 22.758], [7.183, 6.332, 24.34], [0.185, 2.343, 22.756], [8.932, 3.747, 23.241], [9.605, 0.797, 17.122], [5.434, 5.176, 24.771], [5.422, 9.922, 18.405], [3.682, 6.332, 24.343], [7.184, 2.343, 22.757], [7.112, 9.946, 20.032], [0.183, 6.331, 24.34], [8.933, 7.618, 24.715], [0.162, 4.672, 20.431], [3.683, 4.866, 22.954], [3.787, 7.172, 16.933], [8.932, 8.997, 23.246], [1.999, 8.798, 21.173], [3.685, 10.118, 22.95], [8.932, 2.367, 24.71], [0.15, 2.368, 19.18], [1.933, 8.998, 23.245], [3.52, 2.664, 20.603], [0.183, 1.082, 24.338], [1.364, 6.366, 20.058], [5.404, 8.019, 17.917], [0.138, 9.906, 19.888], [5.432, 10.426, 24.776], [2.627, 10.22, 18.349], [8.933, 5.178, 24.769], [3.701, 1.974, 18.604], [1.645, 3.542, 16.107], [6.121, 8.259, 15.884], [0.167, 8.007, 20.576], [5.433, 2.366, 24.709], [7.183, 4.866, 22.952], [5.43, 7.617, 24.717], [8.54, 0.979, 20.695], [1.8, 1.657, 16.912], [2.077, 5.913, 14.855], [1.112, 5.352, 13.829], [8.12, 7.066, 14.638], [2.437, 8.689, 12.482], [3.182, 10.014, 11.981], [7.68, 4.644, 15.807], [3.397, 7.243, 12.188], [5.691, 4.953, 18.912], [5.394, 5.171, 14.856], [9.497, 7.485, 18.909], [10.095, 3.281, 16.628], [6.773, 5.149, 20.049], [1.918, 3.742, 21.067], [1.856, 5.109, 12.491], [5.869, 3.473, 18.613], [9.971, 6.444, 17.886], [2.978, 0.969, 17.576], [10.037, 5.06, 18.617], [5.879, 2.975, 16.043], [4.129, 7.128, 14.751], [8.292, 4.787, 13.634], [8.359, 10.413, 16.914], [6.092, 5.844, 17.738], [0.876, 6.873, 17.434]]}, "notes_on_the_results": {"known_limit": "Where our DFT code holds a lanthanide's 4f shell in the core, it uses pslibrary's PAW files with an added f projector. That projector was set by agreement with VASP, so a repeat in VASP isn't wholly independent. "}, "run_times": ["melt and quench of 2 cells with the learned potential PET-MAD, 64 runs (170 atoms): 2,519 to 5,143 s each on 4 vCPUs (AMD EPYC, Intel Xeon).", "r²SCAN relaxation in our DFT code, 127 runs (170 atoms): 147 to 1,183 s each on 16 vCPUs (AMD EPYC, Intel Xeon).", "HSE06 single point in our DFT code, 4 runs (170 atoms): 701 to 963 s each on 16 vCPUs (Intel Xeon).", "r²SCAN relaxation in our DFT code (170 atoms): 905 s on 16 vCPUs (Intel Xeon)."]}